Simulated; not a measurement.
{"formula": "AgHgVO4", "space_group": "C2", "property": "electric field gradients and quadrupole couplings", "method": {"name": "r²SCAN", "program": "dft", "known_error": "These runs use's own PAW data, which differ from the ground state's."}, "notes": ["The gradients are for atoms at rest. Vzz is the tensor's principal value of largest size. A coupling is the size of eQVzz/h, for the isotope's tabulated quadrupole moment Q (Stone, IAEA, INDC(NDS)-0833, 2021). A site's number counts its element's sites in the structure's order.", "Spin–orbit coupling is left out, which can move the gradients at and beside Hg. In our tests it moved some heavy elements' by next to nothing, and Bi's in Bi₂Se₃ by over half.", "The remaining notes are on the crystal's structure and ground state.", "A real form can lie above another if it is made at high pressure or temperature. DFT can also misrank two forms, as r²SCAN puts rutile above anatase, and hcp Co above bcc.", "r²SCAN puts Cu's and Ag's filled d levels too high, so such a compound's gap is typically 0.8 to 1.5 eV too narrow, and can close."], "caution": "Some of these results are doubtful; see the notes after them.", "values": {"sites": {"Ag": {"Vzz_1e21_V_per_m2": -7.25, "asymmetry": 0.43}, "Hg1": {"Vzz_1e21_V_per_m2": -49.9, "asymmetry": 0.03, "Vzz_axis": "towards a neighbouring O", "isotope": "201Hg", "quadrupole_coupling_size_MHz": 467, "highest_NQR_line_MHz": 234}, "Hg2": {"Vzz_1e21_V_per_m2": 17.1, "asymmetry": 0.71, "Vzz_axis": "at 80° to its shortest bond (to O)", "isotope": "201Hg", "quadrupole_coupling_size_MHz": 160, "highest_NQR_line_MHz": 86.5}, "V": {"Vzz_1e21_V_per_m2": 2.56, "asymmetry": 0.54, "isotope": "51V", "quadrupole_coupling_size_MHz": 3.22, "highest_NQR_line_MHz": 0.669}, "O1": {"Vzz_1e21_V_per_m2": -2.65, "asymmetry": 0.1, "isotope": "17O", "quadrupole_coupling_size_MHz": 1.64, "highest_NQR_line_MHz": 0.491}, "O2": {"Vzz_1e21_V_per_m2": 2.14, "asymmetry": 0.87, "isotope": "17O", "quadrupole_coupling_size_MHz": 1.32, "highest_NQR_line_MHz": 0.358}, "O3": {"Vzz_1e21_V_per_m2": 7.68, "asymmetry": 0.19, "isotope": "17O", "quadrupole_coupling_size_MHz": 4.75, "highest_NQR_line_MHz": 1.42}, "O4": {"Vzz_1e21_V_per_m2": 4.87, "asymmetry": 0.81, "isotope": "17O", "quadrupole_coupling_size_MHz": 3.02, "highest_NQR_line_MHz": 0.823}}}, "structure": {"cell": {"a": 10.321, "b": 5.438, "c": 7.158, "beta": 98.43}, "sites": [["Ag", "4c", 0.1331, 0, 0.2173], ["Hg", "2a", 0, 0.5253, 0], ["Hg", "2b", 0, 0.4858, 0.5], ["V", "4c", 0.187, 0.9894, 0.7283], ["O", "4c", 0.1355, 0.1364, 0.5239], ["O", "4c", 0.117, 0.1157, 0.9029], ["O", "4c", 0.1379, 0.5419, 0.2328], ["O", "4c", 0.1434, 0.6827, 0.7146]], "relaxed_in": "r²SCAN", "starting_structure": "a measured one from the Crystallography Open Database"}, "ground_state": {"method": "r²SCAN", "program": "dft", "energy_above_hull_meV_per_atom": 28, "magnetic_order": "none"}, "notes_on_the_results": {"notes": ["We haven't compared a gradient at Hg1 and Hg2 with measurement, so the known error doesn't cover it.", "Where the asymmetry is near 1, Vzz's sign and axis say little.", "The remaining notes are on the crystal's structure and ground state.", "The crystal lies 28 meV per atom above another structure of this formula, one from our own calculations in space group P-1."]}, "run_times": {"this_property": ["r²SCAN single point with electric field gradients (14 atoms, 240 k-points): 53 s on 4 vCPUs (Intel Xeon)."]}}